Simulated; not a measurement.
{"film": "amorphous silicon oxycarbide with 9% C and no H", "gas": "Ar", "method": "Plane-wave PAW DFT in VASP 6.6.1, at Γ, in fixed periodic cells with one neutral molecule or atom of the gas. The learned potential PET-MAD-S 1.6, with D3, proposed the sites and paths, and chose the optimiser's steps. Any structure here was then relaxed on r²SCAN+rVV10's own forces, with a cutoff of 400 eV and VASP's standard PAW datasets for most non-metals. Those settings also gave the vibrations, and leave multiple bonds such as N₂'s about 1% too long. Energies are single points at those structures, with more accurate datasets and a cutoff of 600 eV, in r²SCAN+rVV10, rev-vdW-DF2, PBE0-D3(BJ) and r²SCAN. The last lacks long-range dispersion, and any of them may prefer another site or path than the first's. Spin is assumed to be absent. Energies have no zero-point or thermal term, unless they say so.", "cells": "The film is modelled by 5 periodic cells, with no surface, which were chosen from 12 for a low energy and a wide gap. Each was built from chosen groups, with no dangling bond, by Wooten, Winer and Weaire's bond switching on our own rough springs, at a chosen 2.3 g/cm³, so its chemistry is assumed, and a deposited film has more defects. The learned potential PET-MAD-S 1.6 then relaxed each, with or without a brief anneal, and kept whichever of 50 or more local disturbances lowered it, and r²SCAN+rVV10 relaxed it to zero stress. This case tried 5 of them, with their atoms relaxed again in VASP.", "check_against_measurements": "This case has no verdict of its own. r²SCAN+rVV10's medians, with zero-point energy, were compared with measurements by marks that were set beforehand. Plain, melt-quenched amorphous SiO₂ passes, against silica glass. For He, Ne, H₂, O₂, Ar and N₂ the barriers to diffusion are off by 0.11 eV (14%) on average, and the permeabilities, at 200 to 1,000 °C, by a factor of 5. With Kr too, the permeabilities' activation energies are off by 0.16 eV (19%). Ar's barriers are too high, and O₂'s and N₂'s too low. SiO₂ of ordinary density that was built by bond switching is too open: its permeabilities are about 30 times too high, and their activation energies just miss their mark of 25%. A looser set of four barriers to diffusion, whose real films may differ from these cells, is off by 44%, and misses its mark of 35%. He's in amorphous ZrSiO₄ is within 1%, and water's is too low by under 10% in SiO₂ and by about a quarter in porous SiCOH, but H₂'s in hydrogenated carbon is six times too high. Against membranes that probably have pores or defects, with no mark, the activation energies of He and H₂ in SiC:H are six to eight times too high, and in the most methylated SiCOH, He's is about 20% too high and CO₂'s a third of the measured one. So a deposited film may pass a gas far more easily than these cells do.", "known_errors": "These are of the barrier to permeation in r²SCAN+rVV10, with percentages of the values' mean size. A case's cells scatter by 0.42 eV (37%) on average, as a standard deviation, so a median of five is itself rough. In cells of 22 films, nearly all of light elements, eight k-points or single points in a second code (our DFT code) each moved it by under 0.01 eV (under 1%) on average. Relaxing at the final settings moved it by 0.02 eV (1%), mostly through one cell that fell by a fifth. In the learned potential, eight copies of the cell with one molecule lowered it by 0.04 eV (3%) on average, and by up to 0.12 eV, in the 20 that converged. A harder search from another seed gave the same value, to 0.03 eV, in 24 of 28 cells, a lower one in two, a higher one in one, and no path in one. ", "film_alone": {"atoms_in_a_cell": {"Si": 42, "C": 10, "O": 64}, "density_g_per_cm3": 2.39, "median_gap_at_Γ_eV": {"r²SCAN+rVV10": 5.06, "rev-vdW-DF2": 4.44, "PBE0-D3(BJ)": 6.71, "r²SCAN": 5.12}}, "definitions": "A cell's path is the lowest that was found on which the gas can go on without end, in any one direction, through the periodic film. A window is a narrow place between two voids, and a top is a maximum of the energy along a path. The barrier to permeation is the highest top's energy minus the free gas's, and is negative where the whole path lies below that. The barrier to diffusion is that top's energy minus the cell's lowest site's, for a gas that has come to equilibrium among the sites. The gas has to stay whole, with no new covalent bond, though it may bind to a metal's ion, and H₂O, NH₃, HF and H₂ to any cation. Nothing here includes pinholes, cracks, grain boundaries, pores wider than a cell or transport after a reaction, any of which can carry far more in a real film. The potential searched the windows, dropping any hop in which the gas reacts, and it alone shows that a path joins up. DFT converged those of its tops that could be the highest, and their rivals, and then relaxed to both sides of the highest. A ring is a loop of the film's bonds at that top. The gas is followed in straight lines from the top to the minima on both sides, and may cross the smallest ring well before or after the top, which counts only if that ring is still whole. A larger ring is also named if one was found around the gas at the top. A top's lowest vibration is taken for the one along the path, and is left out. The gas's vibrations are harmonic, with the film held. One whose force constant is negative or under 0.05 eV/Å² is listed as soft, and is raised to that wherever it's used. The film's strain energy is that of its atoms as they stand, with the gas taken away, minus the relaxed film's. Two of the film's atoms count as bonded up to 0.33 Å beyond their covalent radii's sum, but not a metal to a metal, Si or Ge, nor two cations that only share an edge. A bond is listed as broken or made only if their distance also changes by more than 0.5 Å.", "cells_with_a_value": 5, "median_barrier_to_permeation_eV": {"r²SCAN+rVV10": 0.9, "rev-vdW-DF2": 1.07, "PBE0-D3(BJ)": 0.9, "r²SCAN": 1.12}, "methods_with_dispersion_agree_on_that": {"on_the_sign": true, "spread_eV": 0.17, "as_a_percent_of_r²SCAN+rVV10's": 19}, "median_barrier_to_diffusion_eV": {"r²SCAN+rVV10": 1.17, "rev-vdW-DF2": 1.34, "PBE0-D3(BJ)": 1.16, "r²SCAN": 1.21}, "r²SCAN+rVV10's_medians_with_the_gas's_zero-point_energy_eV": {"permeation": 0.93, "diffusion": 1.19}, "rough_permeability": {"about": "By transition-state theory at each cell's highest top alone: (kT/h) × (q_top/q_gas) × exp(−E/kT) × L²/(3V) ÷ RT. E is the barrier to permeation with no zero-point energy, L the path's repeat and V the cell's volume. q_top is the partition function of the gas's vibrations there, less the lowest, and q_gas the free ideal gas's in a unit volume, both from the bottoms of their wells. Every method takes r²SCAN+rVV10's vibrations. For a dilute gas, the flux through a film is this times the difference in pressure, divided by the thickness. It leaves out other paths and tops, tunnelling, the film's own motion and any change in the film on heating. It's therefore uncertain by a power of ten at best, and by many where the barrier is high, the film is cold or the cells differ. At 25 °C the median cell's lowest site would be half full at about 1e5 Pa, above which the gas isn't dilute and this may not hold.", "median_log10_of_mol_per_m_s_Pa": {"25 °C": {"r²SCAN+rVV10": -29.7, "rev-vdW-DF2": -32.5, "PBE0-D3(BJ)": -29.7, "r²SCAN": -33.4}, "200 °C": {"r²SCAN+rVV10": -23.9, "rev-vdW-DF2": -25.7, "PBE0-D3(BJ)": -23.9, "r²SCAN": -26.2}, "400 °C": {"r²SCAN+rVV10": -21.0, "rev-vdW-DF2": -22.2, "PBE0-D3(BJ)": -21.0, "r²SCAN": -22.6}, "900 °C": {"r²SCAN+rVV10": -18.0, "rev-vdW-DF2": -18.7, "PBE0-D3(BJ)": -18.0, "r²SCAN": -18.9}}, "r²SCAN+rVV10's_in_each_cell": {"25 °C": [-66.7, -13.4, -23.3, -32.0, -29.7], "200 °C": [-47.4, -13.5, -19.9, -25.4, -23.9], "400 °C": [-37.6, -13.5, -18.1, -22.1, -21.0], "900 °C": [-27.7, -13.5, -16.3, -18.7, -18.0]}}, "by_cell": {"cell 1": {"search": "The potential tried 71 windows and relaxed 4 hops among 10 sites, in 6,136 force calls. The path repeats after 11.7 Å. DFT was run at 1 of its 2 tops, and at 0 of rival paths.", "highest_top": {"energy_above_the_free_gas_eV": {"r²SCAN+rVV10": 3.07, "rev-vdW-DF2": 3.13, "PBE0-D3(BJ)": 3.09, "r²SCAN": 3.34}, "r²SCAN+rVV10": {"it_is": "a converged saddle", "zero-point_energy_above_the_free_gas's_eV": 0.04, "gas's_wavenumbers_per_cm": [280, 300], "nearest_contacts_Å": "Ar···O 2.44, Ar···O 2.45, Ar···O 2.51, Ar···O 2.71, Ar···O 2.72, Ar···Si 2.75", "gas's_Bader_charge": -0.02, "from_its_centre_to_the_untouched_film's_nearest_atom_Å": 1.79, "film's_largest_move_Å": "O 0.72", "film's_strain_energy_eV": 1.26, "film's_bonds_changed": "none", "film's_atoms_within_4_Å_of_that_centre": "O -2.17 -0.64 -0.92; O 1.07 1.01 -1.96; O 1.23 -1.14 1.87; O 2.66 0.50 0.18; O -1.59 2.05 0.80; Si -0.32 -1.23 2.44; C -2.18 -0.68 1.84; Si 2.35 1.43 -1.09; Si 2.67 -0.57 1.37; Si -2.88 -1.43 0.31; Si -0.07 1.96 -2.58; O -0.27 -3.15 -0.78; Si -2.55 1.14 1.74; O -1.33 0.97 -2.90; Si -2.64 0.42 -2.05; Si -1.99 2.98 -0.48; O -0.16 -0.13 3.68; O 2.24 2.93 -0.58; C -0.49 3.42 -1.43; Si 0.19 -3.75 0.67; C -0.48 -3.14 2.35"}}, "barrier_to_diffusion_eV": {"r²SCAN+rVV10": 3.36, "rev-vdW-DF2": 3.42, "PBE0-D3(BJ)": 3.36, "r²SCAN": 3.43}, "the_step_across_that_top_in_r²SCAN+rVV10": {"gas's_move_Å": 8.1, "film's_largest_move_Å": 0.0, "smallest_ring_found_that_the_gas_passes_through": "Si₆CO₅", "top_above_the_minima_on_its_two_sides,_at_the_relaxations'_settings_eV": [3.31, 3.3]}}, "cell 2": {"search": "The potential tried 62 windows and relaxed 9 hops among 15 sites, in 4,251 force calls. The path repeats after 11.6 Å. DFT was run at 1 of its 5 tops, and at 0 of rival paths.", "highest_top": {"energy_above_the_free_gas_eV": {"r²SCAN+rVV10": -0.03, "rev-vdW-DF2": 0.05, "PBE0-D3(BJ)": -0.01, "r²SCAN": 0.14}, "r²SCAN+rVV10": {"it_is": "the highest of a few structures that were relaxed across the path, as no saddle converged near the proposed one", "zero-point_energy_above_the_free_gas's_eV": 0.01, "gas's_wavenumbers_per_cm": [70, 140], "nearest_contacts_Å": "Ar···O 2.88, Ar···O 2.97, Ar···O 3.10, Ar···O 3.12, Ar···O 3.26, Ar···Si 3.52", "gas's_Bader_charge": 0.0, "from_its_centre_to_the_untouched_film's_nearest_atom_Å": 2.79, "film's_largest_move_Å": "O 0.08", "film's_strain_energy_eV": 0.02, "film's_bonds_changed": "none", "film's_atoms_within_4_Å_of_that_centre": "O 0.21 0.77 2.76; O -0.37 -1.15 -2.71; O -2.15 -2.06 -0.86; O 0.86 1.96 -2.27; O 2.98 0.63 -1.16; Si 1.83 0.68 2.94; Si -1.78 -1.88 -2.44; O 2.74 1.43 1.82; Si 2.42 2.02 -1.79; O 2.29 -0.88 3.02; Si -1.15 1.13 3.57"}}, "barrier_to_diffusion_eV": {"r²SCAN+rVV10": 0.22, "rev-vdW-DF2": 0.3, "PBE0-D3(BJ)": 0.23, "r²SCAN": 0.22}, "the_step_across_that_top_in_r²SCAN+rVV10": {"gas's_move_Å": 6.6, "film's_largest_move_Å": 0.0, "smallest_ring_found_that_the_gas_passes_through": "Si₁₂CO₁₁", "top_above_the_minima_on_its_two_sides,_at_the_relaxations'_settings_eV": [0.2, 0.23]}}, "cell 3": {"search": "The potential tried 71 windows and relaxed 13 hops among 17 sites, in 5,898 force calls. The path repeats after 11.5 Å. DFT was run at 1 of its 4 tops, and at 0 of rival paths.", "highest_top": {"energy_above_the_free_gas_eV": {"r²SCAN+rVV10": 0.52, "rev-vdW-DF2": 0.68, "PBE0-D3(BJ)": 0.54, "r²SCAN": 0.74}, "r²SCAN+rVV10": {"it_is": "a converged saddle", "zero-point_energy_above_the_free_gas's_eV": 0.02, "gas's_wavenumbers_per_cm": [140, 210], "nearest_contacts_Å": "Ar···O 2.61, Ar···O 2.72, Ar···O 2.74, Ar···O 3.14, Ar···O 3.18, Ar···Si 3.34", "gas's_Bader_charge": 0.0, "from_its_centre_to_the_untouched_film's_nearest_atom_Å": 2.46, "film's_largest_move_Å": "O 0.26", "film's_strain_energy_eV": 0.22, "film's_bonds_changed": "none", "film's_atoms_within_4_Å_of_that_centre": "O -0.90 1.05 -2.21; O 0.54 1.07 2.44; O 1.06 -2.41 0.74; O 0.10 -2.72 -1.57; O -2.15 1.39 1.90; Si 0.06 -3.34 -0.06; O 2.49 -0.72 2.12; Si -0.87 1.69 2.86; Si 1.73 -2.14 2.14; O -2.95 1.94 -0.52; Si -2.26 1.92 -2.01; Si 1.95 0.52 3.02; O 1.29 -0.05 -3.39; Si -0.23 0.52 -3.59; O -0.69 3.67 0.30; O 0.46 -1.96 3.16; O -1.43 -3.58 0.54"}}, "barrier_to_diffusion_eV": {"r²SCAN+rVV10": 0.79, "rev-vdW-DF2": 0.95, "PBE0-D3(BJ)": 0.79, "r²SCAN": 0.83}, "the_step_across_that_top_in_r²SCAN+rVV10": {"gas's_move_Å": 5.3, "film's_largest_move_Å": 0.0, "smallest_ring_found_that_the_gas_passes_through": "Si₉O₉", "top_above_the_minima_on_its_two_sides,_at_the_relaxations'_settings_eV": [0.64, 0.76]}}, "cell 4": {"search": "The potential tried 71 windows and relaxed 7 hops among 13 sites, in 5,395 force calls. The path repeats after 11.8 Å. DFT was run at 1 of its 5 tops, and at 0 of rival paths.", "highest_top": {"energy_above_the_free_gas_eV": {"r²SCAN+rVV10": 1.03, "rev-vdW-DF2": 1.11, "PBE0-D3(BJ)": 1.1, "r²SCAN": 1.28}, "r²SCAN+rVV10": {"it_is": "a converged saddle", "zero-point_energy_above_the_free_gas's_eV": 0.03, "gas's_wavenumbers_per_cm": [170, 250], "nearest_contacts_Å": "Ar···O 2.60, Ar···O 2.60, Ar···O 2.75, Ar···O 2.89, Ar···O 2.97, Ar···O 3.02", "gas's_Bader_charge": -0.01, "from_its_centre_to_the_untouched_film's_nearest_atom_Å": 2.26, "film's_largest_move_Å": "O 0.35", "film's_strain_energy_eV": 0.39, "film's_bonds_changed": "none", "film's_atoms_within_4_Å_of_that_centre": "O -1.95 0.53 1.64; O 2.50 0.37 -0.64; O -0.72 -2.33 -1.26; O 1.14 -1.08 -2.42; O 0.56 1.15 2.68; O -2.82 0.45 -1.00; O -0.57 3.00 0.21; Si 2.48 -1.01 -1.50; Si -0.40 -1.58 -2.68; Si -1.04 1.24 2.78; Si -3.10 0.87 0.52; O -1.66 -0.56 -3.02; O 2.84 -2.10 -0.29; O 2.93 1.72 1.52; Si 3.66 0.67 0.46; O 1.84 3.33 -0.79; Si 2.13 1.49 2.94; Si -1.96 -3.31 -0.92; O -3.19 -2.26 -0.68"}}, "barrier_to_diffusion_eV": {"r²SCAN+rVV10": 1.3, "rev-vdW-DF2": 1.35, "PBE0-D3(BJ)": 1.35, "r²SCAN": 1.36}, "the_step_across_that_top_in_r²SCAN+rVV10": {"gas's_move_Å": 7.5, "film's_largest_move_Å": 0.2, "smallest_ring_found_that_the_gas_passes_through": "Si₇O₇", "top_above_the_minima_on_its_two_sides,_at_the_relaxations'_settings_eV": [1.02, 1.27]}}, "cell 5": {"search": "The potential tried 71 windows and relaxed 5 hops among 14 sites, in 6,240 force calls. The path repeats after 11.7 Å. DFT was run at 1 of its 4 tops, and at 0 of rival paths.", "highest_top": {"energy_above_the_free_gas_eV": {"r²SCAN+rVV10": 0.9, "rev-vdW-DF2": 1.07, "PBE0-D3(BJ)": 0.9, "r²SCAN": 1.12}, "r²SCAN+rVV10": {"it_is": "a converged saddle", "zero-point_energy_above_the_free_gas's_eV": 0.02, "gas's_wavenumbers_per_cm": [110, 270], "nearest_contacts_Å": "Ar···O 2.57, Ar···O 2.57, Ar···O 2.82, Ar···Si 2.83, Ar···O 2.87, Ar···Si 2.96", "gas's_Bader_charge": 0.01, "from_its_centre_to_the_untouched_film's_nearest_atom_Å": 2.33, "film's_largest_move_Å": "O 0.26", "film's_strain_energy_eV": 0.32, "film's_bonds_changed": "none", "film's_atoms_within_4_Å_of_that_centre": "O 2.33 -0.99 -0.41; O -2.36 0.93 0.35; O 0.39 -1.00 -2.61; Si -1.88 0.91 1.90; O -0.43 1.39 2.47; Si 1.76 -1.49 -1.85; O 1.65 -0.07 2.63; O -2.18 -0.55 2.52; O 1.90 2.51 1.72; O 1.25 -3.01 -1.57; Si 0.54 0.68 3.56; Si 3.80 -0.91 0.32"}}, "barrier_to_diffusion_eV": {"r²SCAN+rVV10": 1.17, "rev-vdW-DF2": 1.34, "PBE0-D3(BJ)": 1.16, "r²SCAN": 1.21}, "the_step_across_that_top_in_r²SCAN+rVV10": {"gas's_move_Å": 5.9, "film's_largest_move_Å": 0.2, "smallest_ring_found_that_the_gas_passes_through": "Si₁₀CO₉", "top_above_the_minima_on_its_two_sides,_at_the_relaxations'_settings_eV": [1.18, 1.18]}}}, "run_times": ["r²SCAN+rVV10 relaxation and vibrations of the free gas, in VASP (1 atoms): 98 s on 16 vCPUs (Intel Xeon).", "single points in r²SCAN+rVV10, then rev-vdW-DF2, then r²SCAN, then PBE0-D3(BJ), in VASP, 16 runs (1 to 117 atoms): 177 to 1,704 s each on 16 vCPUs (AMD EPYC, Intel Xeon).", "r²SCAN+rVV10 relaxation of the film alone, in VASP, 6 runs (116 atoms): 166 to 464 s each on 16 vCPUs (AMD EPYC, Intel Xeon).", "the search for sites and paths with the learned potential PET-MAD-S 1.6, 5 runs (117 atoms): 924 to 1,201 s each on 16 vCPUs (AMD EPYC).", "r²SCAN+rVV10 relaxation of the gas at a site, in VASP, 19 runs (117 atoms): 163 to 2,192 s each on 16 vCPUs (AMD EPYC, Intel Xeon).", "r²SCAN+rVV10 search for the saddle at a top, in VASP, 5 runs (117 atoms): 397 to 1,855 s each on 16 vCPUs (AMD EPYC, Intel Xeon).", "r²SCAN+rVV10 relaxations from both sides of the highest top, in VASP, 5 runs (117 atoms): 1,268 to 3,658 s each on 16 vCPUs (AMD EPYC).", "single points in r²SCAN+rVV10, in VASP, 10 runs (116 atoms): 215 to 456 s each on 16 vCPUs (AMD EPYC, Intel Xeon).", "r²SCAN+rVV10 vibrations of the gas in the held film, in VASP, 10 runs (117 atoms): 362 to 927 s each on 16 vCPUs (AMD EPYC, Intel Xeon)."]}